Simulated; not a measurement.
{"material": "amorphous SiO₂/largely crystalline HfO₂ with an oxide layer of 50% Be and 50% Ce", "family": "dipole layers between amorphous silica and largely crystalline hafnia", "design": {"dopant": "Be", "codopant": "Ce", "share": 50}, "added_cations_1e14_per_cm2": {"Be": 3.63, "Ce": 3.63}, "method": "Learned potentials made this structure. NEP89 quenched the two films, and PET-MAD relaxed them, and then, with every mass set to 25 u, melted the middle of the stack at 5000 K, held it at 3200 K for 4.5 ps, cooled it to 1400 K in 9 ps and then to 100 K, and relaxed it. r²SCAN at 500 eV (PAW, Γ point, dipole correction) then relaxed it for up to 12 steps, towards 0.12 eV/Å. Atoms tagged 0 stayed where the potentials put them, and those tagged 2 moved as one body. The undoped stacks' and crystalline oxides' values were calculated beforehand in the DFT code, with the same PAW files. A threshold shift is the vacuum step of a blank, which is the same stack with a layer of HfO₂, less this stack's.", "check_against_measurements": "This method missed its check: for six elements, differences between mean shifts were 0.32 V off, where 0.25 was allowed and predicting no change gives 0.44. That supports a large change's direction, and not its size. The other quantities are unchecked. No measured shift was compared for Be. No measured shift was compared for Ce.", "limits": "There is no silicon channel, gate metal or fixed charge, and the layer was put at the interface by hand. The potentials have no explicit long-range electrostatics. PET-MAD's energies favour large dipoles more than r²SCAN's do, so it probably exaggerates differences between layers. The slab's free faces can set its gap. The melt's height is fixed by an assumed volume for each oxide, which the added thickness mostly repeats.", "note": "This is one small glass. Its step scatters from glass to glass by 0.6 to 1.2 V, depending on the layer, so only the mean of many is a prediction. A state's shares are as the DFT code divides it among the atoms, and another division would give other shares.", "zero_of_the_shifts": "The blank only adds HfO₂ to HfO₂, which should shift nothing, yet its vacuum step lies 0.26 ± 0.05 V from that of the stack with no layer, for an unknown cause. So the zero of these shifts is unsure by about that much, and those from the blank were mostly more negative than the measured ones.", "threshold_shift_of_all_cells_V": {"mean": -0.338, "standard_error": 0.061, "cells": 125, "mean_from_the_stack_with_no_layer": -0.088}, "r2SCAN": {"vacuum_step_hafnia_less_silica_eV": -1.642, "slab_gap_eV": 1.784, "highest_filled_state_shares": {"O": 0.95, "Si": 0.0, "Hf": 0.03, "Ce": 0.01, "Be": 0.01}, "lowest_empty_state_shares": {"O": 0.04, "Si": 0.0, "Hf": 0.0, "Ce": 0.95, "Be": 0.0}, "threshold_shift_V": 0.626, "largest_force_left_eV_per_angstrom": 0.112, "dopants": {"Be": {"effective_coordination_number": 3.04, "oxygen_bond_angstrom": 1.557, "share_of_its_oxygens_on_Si": 0.27, "share_of_its_oxygens_on_Hf": 0.73}, "Ce": {"effective_coordination_number": 4.71, "oxygen_bond_angstrom": 2.212, "share_of_its_oxygens_on_Si": 0.58, "share_of_its_oxygens_on_Hf": 0.67}}, "Si_O_Si_bridges": 38, "oxygens_on_one_Si": 20, "O_O_bonds": 0}, "structure_from_the_learned_potentials": {"cell_angstrom": [10.5, 10.5, 29.0], "elements": "O Si O O O Si Si Si Si O O Si O O O O Si O O O O O O Si O Si O O O O O Si O O O O Si O O Si O O Si O Si Si O O O Si Si Si Si O Si Si O Si O O O Si Si O O O O O O O O O O Hf O O O Hf Hf Hf O O O Hf O O O O Hf Hf Hf Hf O Hf Hf O O O O O Hf Hf O O O Hf Hf Hf O O O O O O O Hf O O O O O O O Hf O O Hf Hf Hf O O Hf O O O O Hf O O O O O O Hf Ce O Ce O O Ce Be Be O O O O O O Be O O Be O Ce", "tags": "10011101111111000001100011010111011110101011100001010001110100000111000122221112212121111111212211222121222122221112111221121212211122112211221211111111111111111111", "positions_angstrom": [[6.469, 0.229, 11.082], [4.524, 10.298, 6.054], [1.972, 4.996, 6.6], [3.171, 10.401, 10.016], [4.432, 3.506, 11.037], [0.85, 2.414, 11.316], [3.104, 3.962, 7.17], [0.946, 4.588, 16.68], [6.135, 9.15, 11.11], [4.131, 9.614, 14.85], [6.631, 7.051, 19.049], [5.392, 8.933, 14.014], [9.932, 3.242, 11.48], [7.392, 2.669, 10.378], [4.598, 0.019, 7.692], [3.506, 0.895, 5.391], [0.924, 6.164, 7.066], [7.426, 4.479, 6.447], [9.435, 8.549, 8.764], [0.522, 4.894, 13.269], [5.94, 2.661, 13.169], [1.912, 10.171, 6.996], [0.801, 6.593, 8.635], [9.848, 1.529, 6.398], [9.332, 0.171, 15.6], [8.208, 6.682, 11.404], [3.828, 8.836, 5.83], [1.454, 7.344, 13.594], [4.62, 3.964, 6.503], [3.626, 4.092, 13.474], [1.905, 3.352, 10.555], [0.028, 7.672, 9.585], [3.237, 8.404, 8.349], [2.061, 9.8, 12.389], [8.583, 6.513, 12.965], [6.558, 9.852, 14.677], [1.792, 10.074, 10.825], [7.57, 10.186, 7.648], [8.343, 1.216, 12.5], [2.565, 8.672, 6.874], [1.047, 8.754, 10.238], [9.697, 3.078, 6.805], [10.202, 3.529, 13.112], [5.138, 8.966, 12.397], [10.341, 9.449, 15.946], [2.15, 1.126, 6.274], [9.974, 0.565, 7.712], [9.91, 5.659, 6.682], [6.497, 2.114, 7.034], [3.205, 4.314, 10.273], [7.138, 0.727, 6.464], [7.781, 1.201, 10.979], [8.919, 4.444, 7.153], [8.658, 4.427, 8.772], [4.135, 9.626, 8.977], [7.36, 4.16, 9.719], [5.332, 8.876, 9.743], [4.457, 2.973, 12.6], [6.092, 4.233, 8.65], [1.71, 5.522, 17.778], [2.488, 2.455, 7.17], [8.942, 10.105, 8.53], [6.124, 3.7, 7.106], [1.508, 7.546, 6.392], [8.492, 1.073, 5.619], [7.386, 5.392, 10.8], [8.733, 0.359, 9.952], [9.663, 6.866, 10.68], [3.309, 4.565, 8.636], [6.03, 0.002, 5.518], [0.724, 1.404, 5.541], [0.883, 0.932, 10.696], [3.603, 2.768, 21.791], [5.353, 3.884, 22.072], [0.106, 5.294, 21.59], [5.346, 5.255, 23.541], [1.526, 1.265, 19.696], [7.167, 0.263, 19.553], [7.296, 5.273, 19.534], [7.106, 1.301, 23.182], [7.104, 0.045, 21.6], [9.103, 4.114, 20.025], [1.852, 0.005, 23.554], [8.265, 4.31, 16.18], [7.1, 8.018, 21.783], [8.285, 2.298, 16.353], [5.72, 1.612, 19.178], [4.606, 5.05, 17.517], [5.459, 3.114, 17.637], [5.431, 6.179, 16.004], [0.287, 5.56, 19.454], [3.561, 1.069, 19.44], [3.591, 5.295, 21.591], [10.458, 2.542, 19.33], [8.857, 3.883, 22.075], [8.85, 5.258, 23.542], [1.846, 9.149, 19.904], [10.239, 5.37, 15.824], [8.858, 0.006, 23.552], [5.354, 0.006, 23.555], [5.351, 9.136, 22.082], [3.445, 5.181, 19.244], [3.6, 0.044, 21.598], [3.613, 2.89, 18.571], [0.106, 2.768, 21.793], [3.597, 6.546, 23.176], [1.854, 3.886, 22.079], [0.117, 10.126, 19.294], [0.105, 0.046, 21.594], [0.099, 8.02, 21.786], [5.357, 2.448, 23.602], [1.846, 7.699, 23.606], [9.076, 6.391, 18.796], [5.381, 4.428, 19.922], [3.743, 10.486, 17.853], [3.604, 1.299, 23.182], [5.556, 9.328, 19.906], [5.516, 8.042, 17.001], [1.82, 6.588, 20.04], [1.856, 2.448, 23.609], [5.351, 7.696, 23.604], [1.576, 3.965, 19.952], [7.565, 6.318, 16.302], [7.098, 6.549, 23.171], [8.819, 9.232, 19.85], [7.096, 5.294, 21.586], [10.211, 6.569, 14.104], [8.851, 9.136, 22.078], [0.105, 1.297, 23.182], [9.69, 8.101, 15.341], [10.393, 1.149, 17.811], [5.259, 10.106, 16.637], [7.107, 2.769, 21.788], [8.847, 7.698, 23.603], [8.976, 3.477, 14.167], [8.948, 1.306, 19.815], [1.849, 9.136, 22.079], [3.599, 8.019, 21.792], [3.974, 7.187, 19.159], [5.486, 1.61, 16.248], [1.85, 5.256, 23.552], [8.854, 2.449, 23.609], [7.112, 10.066, 17.651], [0.099, 6.55, 23.176], [7.34, 1.588, 14.363], [5.409, 7.327, 14.25], [8.092, 7.978, 17.597], [6.313, 4.238, 15.657], [10.365, 3.87, 17.735], [2.392, 0.516, 14.078], [5.322, 7.958, 19.014], [2.67, 7.816, 19.715], [1.314, 9.865, 15.453], [1.925, 3.729, 15.743], [3.542, 5.825, 15.148], [7.305, 3.994, 18.018], [0.902, 2.29, 13.029], [10.311, 9.046, 17.567], [9.347, 1.245, 16.682], [3.637, 1.574, 12.803], [7.333, 8.063, 11.204], [3.04, 4.373, 14.901], [3.085, 5.736, 11.059], [3.225, 6.516, 13.043]]}, "structure_after_r2SCAN": {"cell_angstrom": [10.5, 10.5, 29.0], "elements": "O Si O O O Si Si Si Si O O Si O O O O Si O O O O O O Si O Si O O O O O Si O O O O Si O O Si O O Si O Si Si O O O Si Si Si Si O Si Si O Si O O O Si Si O O O O O O O O O O Hf O O O Hf Hf Hf O O O Hf O O O O Hf Hf Hf Hf O Hf Hf O O O O O Hf Hf O O O Hf Hf Hf O O O O O O O Hf O O O O O O O Hf O O Hf Hf Hf O O Hf O O O O Hf O O O O O O Hf Ce O Ce O O Ce Be Be O O O O O O Be O O Be O Ce", "tags": "10011101111111000001100011010111011110101011100001010001110100000111000122221112212121111111212211222121222122221112111221121212211122112211221211111111111111111111", "positions_angstrom": [[6.494, 0.229, 11.135], [4.524, 10.298, 6.054], [1.972, 4.996, 6.6], [3.19, 10.37, 10.049], [4.482, 3.44, 10.933], [0.854, 2.389, 11.196], [3.104, 3.962, 7.17], [1.011, 4.624, 16.46], [6.142, 9.158, 11.062], [4.168, 9.607, 14.741], [6.724, 7.056, 18.827], [5.401, 8.93, 13.881], [9.968, 3.26, 11.354], [7.402, 2.654, 10.341], [4.598, 0.019, 7.692], [3.506, 0.895, 5.391], [0.924, 6.164, 7.066], [7.426, 4.479, 6.447], [9.435, 8.549, 8.764], [0.58, 4.912, 13.111], [6.043, 2.656, 13.004], [1.912, 10.171, 6.996], [0.801, 6.593, 8.635], [9.848, 1.529, 6.398], [9.484, 0.227, 15.351], [8.187, 6.673, 11.369], [3.828, 8.836, 5.83], [1.505, 7.374, 13.37], [4.62, 3.964, 6.503], [3.713, 4.033, 13.36], [1.95, 3.307, 10.488], [0.024, 7.668, 9.577], [3.237, 8.404, 8.349], [1.957, 9.927, 12.383], [8.555, 6.469, 12.924], [6.607, 9.818, 14.496], [1.766, 10.083, 10.792], [7.57, 10.186, 7.648], [8.451, 1.235, 12.439], [2.565, 8.672, 6.874], [1.056, 8.733, 10.242], [9.697, 3.078, 6.805], [10.256, 3.546, 12.975], [5.063, 8.949, 12.28], [10.417, 9.455, 15.732], [2.15, 1.126, 6.274], [9.974, 0.565, 7.712], [9.91, 5.659, 6.682], [6.497, 2.114, 7.034], [3.242, 4.265, 10.236], [7.138, 0.727, 6.464], [7.8, 1.201, 10.96], [8.919, 4.444, 7.153], [8.658, 4.427, 8.772], [4.135, 9.626, 8.977], [7.358, 4.15, 9.703], [5.393, 8.906, 9.667], [4.537, 2.918, 12.493], [6.092, 4.233, 8.65], [1.796, 5.542, 17.544], [2.488, 2.455, 7.17], [8.942, 10.105, 8.53], [6.124, 3.7, 7.106], [1.508, 7.546, 6.392], [8.492, 1.073, 5.619], [7.356, 5.389, 10.778], [8.728, 0.336, 9.948], [9.655, 6.862, 10.674], [3.309, 4.565, 8.636], [6.03, 0.002, 5.518], [0.724, 1.404, 5.541], [0.861, 0.924, 10.55], [3.698, 2.783, 21.539], [5.448, 3.9, 21.82], [0.201, 5.31, 21.338], [5.441, 5.271, 23.289], [1.618, 1.295, 19.486], [7.284, 0.276, 19.31], [7.396, 5.283, 19.299], [7.2, 1.317, 22.93], [7.198, 0.06, 21.348], [9.198, 4.134, 19.778], [1.946, 0.021, 23.302], [8.358, 4.323, 15.971], [7.195, 8.034, 21.531], [8.359, 2.29, 16.197], [5.814, 1.597, 18.929], [4.702, 5.046, 17.302], [5.553, 3.108, 17.43], [5.522, 6.156, 15.817], [0.38, 5.601, 19.233], [3.63, 1.082, 19.228], [3.686, 5.311, 21.338], [10.564, 2.574, 19.08], [8.951, 3.899, 21.823], [8.944, 5.274, 23.29], [1.948, 9.174, 19.645], [10.324, 5.443, 15.624], [8.953, 0.021, 23.3], [5.448, 0.022, 23.303], [5.445, 9.152, 21.83], [3.534, 5.196, 19.016], [3.695, 0.059, 21.346], [3.699, 2.892, 18.339], [0.2, 2.784, 21.541], [3.691, 6.562, 22.924], [1.948, 3.901, 21.827], [0.216, 10.16, 19.067], [0.199, 0.062, 21.342], [0.194, 8.036, 21.534], [5.452, 2.464, 23.349], [1.94, 7.714, 23.353], [9.163, 6.405, 18.549], [5.48, 4.419, 19.677], [3.765, 10.503, 17.635], [3.699, 1.314, 22.93], [5.647, 9.337, 19.631], [5.6, 8.035, 16.808], [1.908, 6.624, 19.81], [1.95, 2.464, 23.357], [5.446, 7.712, 23.352], [1.662, 3.995, 19.694], [7.636, 6.309, 16.078], [7.193, 6.564, 22.919], [8.907, 9.258, 19.613], [7.19, 5.31, 21.334], [10.275, 6.6, 13.904], [8.946, 9.152, 21.826], [0.2, 1.313, 22.93], [9.712, 8.134, 15.128], [10.537, 1.175, 17.562], [5.312, 10.092, 16.496], [7.202, 2.785, 21.536], [8.941, 7.714, 23.35], [9.045, 3.5, 14.043], [9.058, 1.321, 19.55], [1.944, 9.152, 21.827], [3.693, 8.035, 21.54], [4.065, 7.194, 18.914], [5.551, 1.585, 16.034], [1.944, 5.272, 23.3], [8.949, 2.464, 23.356], [7.224, 10.073, 17.402], [0.194, 6.566, 22.923], [7.384, 1.56, 14.264], [5.444, 7.318, 14.09], [8.174, 7.984, 17.361], [6.393, 4.208, 15.463], [10.421, 3.891, 17.478], [2.426, 0.61, 14.044], [5.416, 7.958, 18.762], [2.753, 7.834, 19.44], [1.431, 9.767, 15.309], [1.956, 3.715, 15.534], [3.576, 5.823, 14.987], [7.388, 4.007, 17.798], [0.936, 2.291, 12.904], [10.34, 9.074, 17.349], [9.473, 1.278, 16.457], [3.752, 1.506, 12.72], [7.323, 8.059, 11.192], [3.093, 4.364, 14.732], [3.141, 5.684, 11.021], [3.308, 6.546, 12.934]]}, "run_times": ["melt and quench of 2 cells with the learned potential PET-MAD, 64 runs (164 atoms): 2,115 to 5,025 s each on 4 vCPUs (AMD EPYC, Intel Xeon).", "r²SCAN relaxation, 128 runs (164 atoms): 393 to 2,494 s each on 16 vCPUs (AMD EPYC, Intel Xeon).", "HSE06 single point, 4 runs (164 atoms): 397 to 763 s each on 16 vCPUs (AMD EPYC)."]}